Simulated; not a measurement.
{"conductor": "RhSi (B20)", "space_group": "P2_13 (198)", "shape": "a free-standing wire along [110]", "atoms_in_the_bare_cut's_repeat": "Rh4Si4", "nominal_diameter_nm_at_r²SCAN's_lattice": 0.44, "series": ["The wires of RhSi (B20) along [110]"], "about": "The ballistic conductance counts the channels that are open along the current, with the atoms at rest. It's the most that this perfect periodic structure could pass, with ideal contacts, and isn't a resistivity: a real line conducts far less once it's longer than a mean free path, and roughness can scatter its surface's states most.", "method": "Plane-wave PAW DFT in VASP, in r²SCAN, PBEsol, RPBE and PBEsol+SOC, at 450 eV, with the datasets Si and Rh_pv, about 11 Å of vacuum and no dipole correction. The structure is r²SCAN's, and in PBEsol and RPBE it's scaled evenly to that method's own bulk volume, without being relaxed again. PBEsol+SOC adds spin–orbit coupling to PBEsol's converged potential, without further self-consistency. The self-consistent run, which gives the work function, has a Gaussian smearing of 0.06 eV, and k-points that span 60 Å or more. In its fixed potential we took the bands and their slopes at 52 k-points in r²SCAN, on a mesh that is 5 times as fine near the Fermi level. Our own script then continued each level linearly across its cell of that mesh, found the chemical potential at 300 K, and averaged the number of open channels over the electrons' energies. The bulk's values are calculated likewise, along the same direction. The nominal diameter and cross-section are those of a cylinder that holds the conductor's atoms at the bulk's mean volume for an atom. The excess energy is at 0 K, over as much of the bulk crystal as its atoms make. 1 fΩ m² is 10⁻¹⁵ Ω m², and one quantum is 77.5 µS.", "structure_found_by": "Of the round cuts of about this diameter through the crystal, we took the one that breaks the fewest bonds for its girth and keeps near the formula, by a count of bonds and not by DFT. It keeps r²SCAN's bulk lattice along its axis, in the shortest repeat. PBEsol relaxed all its atoms, both as cut and from a shaken start with no symmetry. The shaken one ended no lower, to within 5 meV, so r²SCAN then relaxed the other. Longer repeats and other packings weren't searched, so it needn't be the lowest form, and a real wire might reconstruct or break up. r²SCAN's relaxation has 0.1 eV of smearing, and k-points that span 40 Å or more. With those it also tried a start with parallel moments and one with mixed signs. No moment of 0.1 μB stayed that lowers the cell by 3 meV. r²SCAN's final run at that structure had no spin and a conductance along [110] of 0.618 per fΩ m². Another start ended in a different state, 2.6 meV lower, with a largest moment of 0.04 μB. We then relaxed the wire once more from that start, with k-points that span 150 Å and the final run's smearing, and with each stage taking the last one's density. On those k-points it ended 4 meV below the earlier structure, which wasn't relaxed again, and on the final run's it lay 5 meV below the first state. The results are all at this last structure, where the other methods have no spin, unless a start from r²SCAN's moments, scaled up, ended over 3 meV lower, and a gain of under 30 meV held on denser k-points (PBEsol+SOC had no such start). Another magnetic order may be lower still.", "tests": "Our sums gave free electrons' exact conductance within 1% in one, two and three dimensions, but they can miscount at a node or a small gap, usually upwards, unless the mesh there is very fine. Several metals' bulk conductances are within about 1% of those that a second code, our DFT code, gave by another method, and CoSi's and CuAl2's within 3%. A finer mesh moved most tested bulks' by at most about 1%. In six wires, of Cu, Ru, Mo, NiAl, CoSi and NbAs, a cutoff of 600 eV, 5 Å more vacuum or denser k-points in the self-consistent run moved r²SCAN's conductance by at most 1.3%, its excess energy by 0.2% and its work function by 0.09 eV (2%). Two other settings matter more. ", "lab_check": "The conductance hasn't been checked against measurements. The work functions missed our check, on 24 clean faces of ten elements, in films of 1.5 nm or more, against Derry, Kern and Worth's recommended values (as arXiv:1902.07811 quotes them). On average r²SCAN's were 0.28 eV (5.9%) off, PBEsol's 0.20 eV (4.2%) and RPBE's 0.41 eV (8.7%), mostly too low, where our mark was 5%. Their changes between faces were 38 to 43% off, against a mark of 35%, though about 89% had the right sign.", "doubts": ["Some of these results are doubtful; see the notes after them."], "results": {"r²SCAN": {"ballistic_conductance_along": {"[110]": {"in_quanta_of_2e2_over_h": 1.38, "per_area_of_the_cross_section_per_fOhm_m2": 0.69, "the_bulk's_per_fOhm_m2": 0.0981, "over_the_bulk's": 7.03, "quanta_with_the_chemical_potential_shifted_by_eV": {"-0.2": 1.15, "-0.1": 1.37, "+0.1": 1.03, "+0.2": 0.987}, "percent_in_the_up_spin": 36, "conductivity_over_the_bulk's_if_all_states_had_one_lifetime": 11.7}}, "density_of_states_at_the_chemical_potential_per_eV_and_atom_of_the_conductor": 0.554, "the_bulk's_density_of_states": 0.126, "work_function_eV": 4.18, "excess_energy_eV_per_atom": 1.458, "excess_energy_per_nominal_surface_J_m2": 2.02, "moments_in_the_atoms'_spheres_muB": {"least": 0.01, "most": 0.05, "sum": 0.21}}, "PBEsol": {"lengths_scaled_by": 0.9973, "ballistic_conductance_along": {"[110]": {"in_quanta_of_2e2_over_h": 1.38, "per_area_of_the_cross_section_per_fOhm_m2": 0.694, "the_bulk's_per_fOhm_m2": 0.101, "over_the_bulk's": 6.89, "quanta_with_the_chemical_potential_shifted_by_eV": {"-0.2": 1.13, "-0.1": 1.52, "+0.1": 1.01, "+0.2": 0.984}, "conductivity_over_the_bulk's_if_all_states_had_one_lifetime": 10.4}}, "density_of_states_at_the_chemical_potential_per_eV_and_atom_of_the_conductor": 0.92, "the_bulk's_density_of_states": 0.132, "work_function_eV": 4.26, "excess_energy_eV_per_atom": 1.615, "excess_energy_per_nominal_surface_J_m2": 2.25}, "RPBE": {"lengths_scaled_by": 1.0112, "ballistic_conductance_along": {"[110]": {"in_quanta_of_2e2_over_h": 1.4, "per_area_of_the_cross_section_per_fOhm_m2": 0.684, "the_bulk's_per_fOhm_m2": 0.104, "over_the_bulk's": 6.59, "quanta_with_the_chemical_potential_shifted_by_eV": {"-0.2": 1.13, "-0.1": 1.58, "+0.1": 1.01, "+0.2": 0.982}, "conductivity_over_the_bulk's_if_all_states_had_one_lifetime": 10.1}}, "density_of_states_at_the_chemical_potential_per_eV_and_atom_of_the_conductor": 0.946, "the_bulk's_density_of_states": 0.147, "work_function_eV": 4.11, "excess_energy_eV_per_atom": 1.184, "excess_energy_per_nominal_surface_J_m2": 1.6}, "PBEsol+SOC": {"lengths_scaled_by": 0.9973, "ballistic_conductance_along": {"[110]": {"in_quanta_of_2e2_over_h": 1.53, "per_area_of_the_cross_section_per_fOhm_m2": 0.769, "the_bulk's_per_fOhm_m2": 0.099, "over_the_bulk's": 7.77, "quanta_with_the_chemical_potential_shifted_by_eV": {"-0.2": 1.13, "-0.1": 1.55, "+0.1": 1.02, "+0.2": 0.987}, "conductivity_over_the_bulk's_if_all_states_had_one_lifetime": 11.0}}, "density_of_states_at_the_chemical_potential_per_eV_and_atom_of_the_conductor": 0.87, "the_bulk's_density_of_states": 0.131}}, "agreement_on_the_conductance_per_area": {"[110]": {"range_across_methods_as_percent_of_their_mean": 12, "it_is": "above the bulk's in every method"}}, "inside_the_wire": {"about": "In r²SCAN. The shares of the conductance along [110] weigh each state by its projections on the atoms' spheres, which favour d orbitals.", "a_bond_joins_atoms_of_the_ideal_cut_within_A": 2.98, "percent_of_the_bulk's_bonds_lost": 60, "mean_change_in_a_bond's_length_percent": 0.7, "widest_distance_across_between_nuclei_A": 3.6, "percent_of_atoms_that_lost_a_bond": 100, "percent_of_the_conductance_on_those": 100}, "structure_in_r²SCAN": {"repeat_A": [[6.6266, 0.0, 0.0]], "currents'_directions": {"[110]": [1.0, 0.0, 0.0]}, "atoms_A": [["Rh", 2.777, 4.724, 7.503], ["Si", 4.964, 3.983, 7.321], ["Rh", 1.145, 2.707, 5.272], ["Rh", 0.221, 4.177, 8.509], ["Si", 0.612, 4.727, 6.321], ["Si", 1.61, 2.712, 7.477], ["Rh", 5.398, 3.87, 5.117], ["Si", 3.154, 3.7, 5.481]]}, "notes_on_the_results": {"doubts": ["An atom moved by 1.2 Å from the ideal cut, so this has partly rebuilt itself, and may no longer have the named faces or the crystal's packing.", "It has moments in r²SCAN, unlike the bulk in these runs. r²SCAN tends to overestimate a metal's moments, so they may be too large or spurious.", "Only r²SCAN's values are of a state with spin, as the other methods' final runs have none, which is part of their spread.", "In r²SCAN two starts ended in different states of the spins, and this is the lowest that we found."]}, "run_times": ["r²SCAN relaxation of a bulk crystal, in VASP, 2 runs (8 atoms): 53 to 181 s each on 16 vCPUs (AMD EPYC).", "r²SCAN bands of a bulk crystal, in VASP (8 atoms): 1,156 s on 32 vCPUs (Intel Xeon).", "PBEsol relaxation of a bulk crystal, in VASP, 2 runs (8 atoms): 17 to 56 s each on 16 vCPUs (AMD EPYC, Intel Xeon).", "PBEsol bands of a bulk crystal, in VASP (8 atoms): 539 s on 32 vCPUs (AMD EPYC).", "RPBE relaxation of a bulk crystal, in VASP, 2 runs (8 atoms): 51 to 68 s each on 16 vCPUs (AMD EPYC, Intel Xeon).", "RPBE bands of a bulk crystal, in VASP (8 atoms): 1,160 s on 32 vCPUs (Intel Xeon).", "PBEsol bands with spin–orbit coupling of a bulk crystal, in VASP (8 atoms): 4,425 s on 32 vCPUs (Intel Xeon).", "PBEsol relaxation of a wire, in VASP, which ended unfinished, 4 runs (8 atoms): 263 to 799 s each on 16 vCPUs (AMD EPYC, Intel Xeon).", "PBEsol relaxation of a wire, in VASP, 2 runs (8 atoms): 99 to 180 s each on 16 vCPUs (AMD EPYC).", "r²SCAN relaxation of a wire, in VASP (8 atoms): 176 s on 16 vCPUs (AMD EPYC).", "r²SCAN single point of a wire, in VASP, 5 runs (8 atoms): 166 to 454 s each on 16 vCPUs (AMD EPYC, Intel Xeon).", "r²SCAN bands of a wire, in VASP, 2 runs (8 atoms): 536 to 673 s each on 16 vCPUs (AMD EPYC).", "r²SCAN single point of a bulk crystal, in VASP (8 atoms): 615 s on 16 vCPUs (AMD EPYC).", "PBEsol bands of a wire, in VASP, 2 runs (8 atoms): 290 to 428 s each on 16 vCPUs (AMD EPYC).", "PBEsol single point of a bulk crystal, in VASP (8 atoms): 255 s on 16 vCPUs (AMD EPYC).", "RPBE bands of a wire, in VASP, 2 runs (8 atoms): 368 to 808 s each on 16 vCPUs (Intel Xeon).", "RPBE single point of a bulk crystal, in VASP (8 atoms): 436 s on 16 vCPUs (AMD EPYC).", "PBEsol bands with spin–orbit coupling of a wire, in VASP, 2 runs (8 atoms): 1,082 to 1,142 s each on 16 vCPUs (AMD EPYC).", "r²SCAN relaxation and then bands of a wire, in VASP (8 atoms): 3,868 s on 16 vCPUs (AMD EPYC).", "PBEsol single point of a wire, in VASP (8 atoms): 100 s on 16 vCPUs (AMD EPYC).", "RPBE single point of a wire, in VASP (8 atoms): 95 s on 16 vCPUs (Intel Xeon)."]}